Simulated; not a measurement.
{"step": "CH3O* → CH3* + O*", "face": "θ-CuAl₂(001)", "about": "Part of a network of reactions for the thermal atomic layer deposition of CuAl2 on itself. The slab was cut from the crystal at rev-vdW-DF2's lattice (a = 6.044, c = 4.870 Å), and is 7.1 Å thick, with its lowest 55% of atoms held and Al outermost. In rev-vdW-DF2 it had the lowest surface energy of 29 endings of 9 low-index faces that aren't polar, each in its smallest cell, at chemical potentials midway between those of the film's equilibria with its two neighbouring solids. In rev-vdW-DF2's tests of this slab with Cl, CO and an adatom, a finer k-mesh than the energies' moved an energy of adsorption by up to 0.07 eV (5.8%), a wider cell (where the site was the same) by 0.02 eV (1.8%), and more held layers by 0.10 eV (8.0%), where the percentages are of those energies' mean size. The film is taken to be this form of the crystal, though it may grow in another, or be amorphous.", "method": "Plane-wave PAW DFT in our DFT code. rev-vdW-DF2 made the structures and vibrations, from starts that learned potentials proposed, and r²SCAN+rVV10, optB88-vdW and RPBE are single points on those structures. optB88-vdW is close kin to rev-vdW-DF2, so their agreement shows little, and RPBE has no dispersion, so it binds large fragments too weakly. A star marks what is adsorbed. Each fragment is alone in its cell on a clean face, where a film that grows is crowded and rough. Energies are electronic, with no zero-point energy unless they say so. The slab is Al64Cu24, with its lowest 48 atoms held, in a cell of 1.46 nm² by 22.5 Å, with a dipole correction. Its k-mesh is 3×3 for structures and 3×3 for energies, which are extrapolated from a Gaussian smearing of 0.2 eV. Each energy had a search for lower electronic states. rev-vdW-DF2's also tested for a magnet, and the other methods have spin only where it found one. Wavenumbers are with the slab held still, so by the reduced mass the stretch of a bond to one of its atoms is too low, by up to about half where that atom is much the lighter. Reactants and products are each at their lowest found, and apart, from runs that aren't among those timed here. Atoms count as bonded within 1.22 times the sum of their covalent radii plus 0.1 Å, and hollows of different stacking aren't told apart.", "search": "The learned potential PET-MAD began 18 scans and 40 guesses with the bonds half made, and refined the lowest, which it also tried at 24 other places. Another learned potential climbed from 32 copies of the lowest tops. DFT tried 4 of the lowest paths, and a lower one may exist. Moves between sites and conformers are taken to be faster than the step. One calculator jumped between all these structures, which is the likely cause of any warning on its trajectory's energy.", "known_errors": ["Against 15 barriers of small molecules on Ru, Rh, Ir and NiAl, derived from measurements (three are those of functionals that match molecular beams, one of them RPBE), the mean absolute error was 0.41 eV (46% of the mean size) in rev-vdW-DF2, 0.50 (55%) in r²SCAN+rVV10, 0.35 (39%) in optB88-vdW and 0.16 (18%) in RPBE. On average rev-vdW-DF2 put the 7 from the gas 0.56 eV (77%) too low, the 5 splittings on the surface 0.29 eV (31%) too low and the 3 recombinations 0.28 eV (22%) too high. In rev-vdW-DF2, 29 differences between them of over 0.2 eV (0.87 on average) were 58% off, and 86% had the right sign. So rev-vdW-DF2 missed our pass mark (0.2 eV and 25%, with differences under 50% off and 85% right in sign). RPBE met it. Trends between faces are barely tested. No measured case had a halogen, a precursor or a large ligand, or was on Mo or a silicide.", "A random 162 steps were searched again on PET-MAD alone, about three times as hard and from another seed. In rev-vdW-DF2 its top was over 0.1 eV lower (about 14% of a typical barrier) in 24, and that much higher in 11. Only 10 of the lower ones were converged saddles that lead to the products, and those were at most 0.5 eV lower.", "As a test of the program alone, VASP made r²SCAN+rVV10 single points on the same structures for 1099 steps of smaller fragments without spin. Its barriers differed from our DFT code's by a mean 0.004 eV (0.6% of their mean size), and by at most 0.03."], "outcome": "The top is a saddle that was converged on DFT's forces, with a negative curvature along its mode. DFT relaxations from its two sides gave the structures before and after it. Those could stop at 0.05 eV/Å, so either may be a shelf and no true minimum.", "top_above_the_reactants_eV": {"rev-vdW-DF2": 1.13, "r²SCAN+rVV10": 1.16, "optB88-vdW": 1.05, "RPBE": 1.04, "range": "0.12 eV, 11% of their mean size (0.11 eV without RPBE)"}, "reaction_energy_eV": {"rev-vdW-DF2": -1.47, "r²SCAN+rVV10": -1.4, "optB88-vdW": -1.6, "RPBE": -1.54, "range": "0.20 eV, 13% of their mean size (0.20 eV without RPBE)", "signs": "agree"}, "rates": {"about": "By transition-state theory, at kT/h over the highest in free energy of the top and the two sides, with no tunnelling, diffusion or count of equivalent paths. Where two fragments meet, a constant is per site, and is to be multiplied by both coverages. The adsorbate's atoms vibrate harmonically on a rigid slab, with imaginary modes and those under 50 cm⁻¹ raised to that, which understates the entropy of what is loosely bound.", "°C": [200, 300, 400], "forward": {"rev-vdW-DF2_zero_point_change_to_the_top_eV": -0.14, "rev-vdW-DF2_prefactor_over_the_top_at_300_°C_per_s": "3.1e+13", "log10_rate_constant_per_s": {"rev-vdW-DF2": [2.8, 4.8, 6.2], "r²SCAN+rVV10": [2.5, 4.5, 6.0], "optB88-vdW": [3.7, 5.5, 6.8], "RPBE": [3.8, 5.6, 6.8], "range": [1.3, 1.1, 0.8], "range_without_RPBE": [1.2, 1.0, 0.8]}}, "backward": {"rev-vdW-DF2_zero_point_change_to_the_top_eV": -0.04, "rev-vdW-DF2_prefactor_over_the_top_at_300_°C_per_s": "3.5e+13", "log10_rate_constant_per_s": {"rev-vdW-DF2": [-13.8, -8.9, -5.5], "r²SCAN+rVV10": [-13.3, -8.6, -5.2], "optB88-vdW": [-14.3, -9.3, -5.9], "RPBE": [-13.5, -8.7, -5.4], "range": [1.0, 0.7, 0.7], "range_without_RPBE": [1.0, 0.7, 0.7]}}}, "in_rev-vdW-DF2": {"apart": {"CH3O*": "O to 2 Al", "CH3*": "C to 1 Al", "O*": "O to 3 Al"}, "along_the_path": {"before": {"eV_against_the_top_on_the_structures_mesh": -1.11, "parting_C1–O5_Å": 1.45, "bonded": "O to 2 Al"}, "top": {"eV_against_the_top_on_the_structures_mesh": 0.0, "parting_C1–O5_Å": 2.13, "bonded": "O to 2 Al"}, "after": {"eV_against_the_top_on_the_structures_mesh": -2.6, "parting_C1–O5_Å": 3.34, "bonded": "C to 1 Al; O to 3 Al"}}, "at_the_top": {"bonds_to_the_slab_Å": {"O5–Al(s)": [1.79, 1.79]}, "own_bonds_Å": {"C1–H2": 1.09, "C1–H3": 1.09, "C1–H4": 1.09}, "bader_charge_e": -1.43, "bader_charges_e": {"C1": 0.01, "H2": 0.06, "H3": 0.04, "H4": 0.04, "O5": -1.56}, "work_function_eV": {"clean": 4.06, "with_it": 3.93}, "moment_of_the_cell_μB": 0.58, "largest_move_of_a_slab_atom_Å": 0.13, "wavenumbers_cm-1": "403i 51 60 78 147 362 510 531 591 835 1365 1367 3019 3181 3200", "structure_Å": "C1 0.00 0.00 2.99; H2 -0.69 -0.60 3.58; H3 -0.22 1.06 2.85; H4 1.04 -0.32 2.91; O5 -0.72 -0.73 1.13; Al(s) 0.31 -1.72 0.05; Al(s) -1.70 0.29 0.04"}}, "run_times": ["a search for a fragment's poses with the learned potential PET-MAD (93 atoms): 119 s on 16 vCPUs (AMD EPYC).", "a search for a step's saddles with the learned potential PET-MAD (93 atoms): 899 s on 16 vCPUs (AMD EPYC).", "rev-vdW-DF2 search for a saddle and its ends in our DFT code, with the learned potential PET-MAD choosing the steps, 3 runs (93 atoms): 684 to 1,674 s each on 16 vCPUs (AMD EPYC).", "rev-vdW-DF2 relaxation of a slab in our DFT code (88 atoms): 45 s on 16 vCPUs (AMD EPYC).", "rev-vdW-DF2 single point on a slab in our DFT code, with a search for lower electronic states, 4 runs (88 to 93 atoms): 23 to 336 s each on 16 vCPUs (AMD EPYC).", "r²SCAN+rVV10 single point on a slab in our DFT code, with a search for lower electronic states, 3 runs (88 to 93 atoms): 96 to 304 s each on 16 vCPUs (AMD EPYC).", "optB88-vdW single point on a slab in our DFT code, with a search for lower electronic states, 3 runs (88 to 93 atoms): 29 to 246 s each on 16 vCPUs (AMD EPYC).", "RPBE single point on a slab in our DFT code, with a search for lower electronic states, 3 runs (88 to 93 atoms): 28 to 204 s each on 16 vCPUs (AMD EPYC).", "searches for saddles and their ends with a learned potential, and not DFT (93 atoms): 35 s on one shared H100.", "rev-vdW-DF2 force constants of an adsorbate by finite differences in our DFT code, 2 runs (93 atoms): 825 to 1,065 s each on 16 vCPUs (AMD EPYC)."]}